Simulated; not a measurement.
{"property": "core-level binding energies and their shifts (XPS)", "surface": "bare bixbyite In₂O₃(111)", "species": "MeOH (methanol), adsorbed whole. Its O is bonded to 1 In of the surface. It donates 1 hydrogen bond.", "structure_from": "r²SCAN+rVV10 in our DFT code relaxed it, after a search with a learned potential. It's the lowest structure found in which the adsorbate stays whole, and its reactions, which may lead lower, weren't searched for. In that functional it lies at -1.12 eV from the clean slab and the free adsorbate.", "series": ["Core levels after adsorption of water and the alcohols, ROH, on bare bixbyite In₂O₃(111), changing the group R", "Core levels after adsorption of MeOH on bare oxides, changing the oxide", "Core levels after adsorption of MeOH on bixbyite In₂O₃(111), changing how the surface is ended"], "slab": "The slab was cut from the bulk crystal, with 3 trilayers, of which the lowest is held. Its back is bare and relaxed. Here its cell has 73 O, 48 In, C and 4 H in all, on 1.78 nm², which makes 0.56 of the added species per nm².", "definition": "A binding energy is the energy that takes one electron out of that atom's core shell, with the other electrons relaxed and the nuclei held, as in the main line of an X-ray photoelectron spectrum (XPS). It counts from the clean face's vacuum level, with the substrate's own lines held where they are on the clean face, as spectra are aligned in practice. A measured spectrum counts from the sample's Fermi level, and so lies several eV lower, so it's the distances between the lines here, the substrate's included, that compare with one. A shift is this line less the other, so that a positive one is a higher binding energy. Its initial-state part is the change in the depth of the shell's Kohn–Sham level without a hole, and its final-state part is the rest, which is negative where the hole is better screened. Satellites, multiplets and vibrations are left out.", "method": "Plane-wave PAW DFT in VASP 6.6.1, in r²SCAN, HSE06 and PBEsol, all on that one structure, with a cutoff of 450 eV, real-space projectors, Gaussian smearing of 0.05 eV, the Γ point, and the Coulomb kernel cut off across the vacuum. The PAW files are O, In_d, C and H. Each energy is the difference of two self-consistent total energies, with and without the hole (ΔSCF). The hole is spherical and has no spin, and the rest of the core is frozen. The runs have no spin. The electron leaves the slab. Our own classical correction turns the thin slab, with a hole in every cell, into a thick solid with one hole. It treats the hole as a charge in a layered dielectric (after Komsa and Pasquarello, Phys. Rev. Lett. 110, 095505, 2013), whose permittivity is the slab's own answer to a field in r²SCAN. With a hole the bands' fillings are held, with few or no empty bands, so VASP's warnings of too few bands and of their order are expected. The energy is minimised until a step gains under 3 meV, or for at most 16 steps (twice, if those still gain over 30), in PBEsol from the ground state's orbitals, and then in each other functional from the last one's. That aims at the state which grows out of the ground state, though where the hole pulls an empty level down, electrons can drift into it. Charges are Bader's, from critic2, and count the hole's own. They're only a rough guide to a shift, since a hole makes its atom's basin swell, and the border between two atoms of one element moves easily. So a species' gain of Bader electrons overstates what the hole draws from the slab, most of all where its atom is bonded to the surface. A bond here is a distance within about 0.4 Å of the sum of two covalent radii.", "scale": "The calculation gives only differences, so each functional is made to match one measured line of each element, which no shift depends on: O 1s at 539.9 eV in H2O gas (as given by Ozaki et al., 2016); C 1s at 290.84 eV in CH4 gas (as given by Wang and Chong, 2025); In 3d5/2 at 443.9 eV from the Fermi level in indium (as given by the X-Ray Data Booklet), with HSE06 made to match r²SCAN on InMe3 gas instead. ", "known_errors": "Our lab check was on OH, water and small molecules on oxides, half of them on TiO₂. r²SCAN missed 14 measured shifts between two lines of one element in one sample by 0.30 eV on average, or 11% of their mean size (HSE06 by 0.31 eV and PBEsol by 0.29 eV), and by 1.1 at most, and had the right sign in 14 of the 14 of 0.2 eV or more. It missed 4 distances between lines of unlike elements by 0.34 eV on average, or 0.16% (HSE06 by 0.26 eV and PBEsol by 0.53 eV), and by 0.5 at most. That met our own marks. The scale of In is set in a metallic crystal, and carries over to other materials less well. On such scales r²SCAN's binding energies of gases were off from measurements by -0.1 to +0.1 eV for Sn, -1.2 to -0.3 eV for Ti, -1.1 to -0.3 eV for Cr, +0.3 to +0.4 eV for Fe and +0.2 to +0.9 eV for Co (at most 0.3%), and no other element was tested. A distance between such a line and another element's has that error too, and shifts between like compounds should be surer. On the molecules by which we chose the PAW files, r²SCAN's shifts differed on average from those of all-electron PySCF, whose whole core relaxes, by 0.03 eV for O (2%; 8 molecules; 0.05 eV in the final-state part alone), 0.05 eV for C (1%; 10 molecules; 0.03 eV in the final-state part alone) and 0.04 eV for In (2%; 3 molecules; 0.08 eV in the final-state part alone). In tests on a few insulators and semiconductors, a line moved by 0.03 eV on average and 0.16 at most with the holes twice as far apart, at the same coverage (21 holes, in PBEsol); by 0.03 eV on average and 0.10 at most with a thicker slab (9 holes, in PBEsol); by 0.01 eV on average and 0.08 at most with a finer k-mesh (15 holes, in PBEsol); by 0.03 eV on average and 0.13 at most with a cutoff of 600 eV and exact projectors (9 holes, in r²SCAN). Between our thin slabs of one compound, the distance of the substrate's own lines from each other varies by up to about 0.4 eV (0.7 in SrTiO₃). No shift of a surface species from a free molecule was checked against measurements, and such a one also has the error of the face's vacuum level. The lines are for this coverage, and include the field of the species in the other cells. In three PBEsol tests outside metals, a quarter of the coverage moved a line by 0.14 to 0.37 eV, or 14 to 27% of the species' change to the vacuum level. A line also depends on its structure: bonds 0.02 Å shorter moved one molecule's Hf 4f by 0.22 eV.", "substrate": {"about": "Its own lines are of a hole on one atom near the clean slab's middle, which is only 4 Å under its outermost atoms, moved by their initial-state shifts to the mean of that element's atoms there.", "binding_energy_eV": {"In 3d5/2": {"r²SCAN": 449.37, "HSE06": 449.38, "PBEsol": 449.3}, "O 1s": {"r²SCAN": 534.94, "HSE06": 534.9, "PBEsol": 535.11}}, "standard_deviation_of_those_atoms'_levels_in_r²SCAN_eV": {"In": 0.1, "O": 0.14}, "electronic_permittivity_in_the_slab's_middle_in_r²SCAN": 4.5, "change_of_the_vacuum_level_from_the_clean_face's_in_r²SCAN_eV": -0.32}, "lines": [{"line": "O 1s", "atom": "O1", "which_is": "O in MeOH, bonded to H and C, and to In of the surface", "atoms_like_it_with_itself": 1, "bond_lengths_ang": {"H": [1.0], "C": [1.44], "surface In": [2.33]}, "hydrogen_bonds": ["donated to O, 1.76 Å from the H"], "height_over_the_clean_face's_outermost_heavy_atom_ang": 1.1, "binding_energy_eV": {"r²SCAN": 538.26, "HSE06": 538.27, "PBEsol": 538.26}, "shifts": [{"from": "the substrate's own line", "eV": {"r²SCAN": 3.32, "HSE06": 3.37, "PBEsol": 3.16}, "initial-state_part_in_r²SCAN_eV": 1.45, "final-state_part_in_r²SCAN_eV": 1.87}, {"from": "free MeOH's O bonded to H and C", "eV": {"r²SCAN": -0.84, "HSE06": -0.83, "PBEsol": -0.92}, "initial-state_part_in_r²SCAN_eV": 1.34, "final-state_part_in_r²SCAN_eV": -2.18}], "in_r²SCAN": {"bader_charge_without_and_with_the_hole_e": [-1.24, -0.78], "species'_gain_of_bader_electrons_with_the_hole": 0.2, "correction_for_the_hole's_images_already_included_eV": 1.93}}, {"line": "C 1s", "atom": "C2", "which_is": "C in MeOH, bonded to 3 H and O", "atoms_like_it_with_itself": 1, "bond_lengths_ang": {"H": [1.09, 1.09, 1.09], "O": [1.44]}, "height_over_the_clean_face's_outermost_heavy_atom_ang": 2.2, "binding_energy_eV": {"r²SCAN": 291.99, "HSE06": 292.03, "PBEsol": 291.87}, "shifts": [{"from": "free MeOH's C bonded to 3 H and O", "eV": {"r²SCAN": -0.52, "HSE06": -0.49, "PBEsol": -0.61}, "initial-state_part_in_r²SCAN_eV": 0.86, "final-state_part_in_r²SCAN_eV": -1.38}], "in_r²SCAN": {"bader_charge_without_and_with_the_hole_e": [0.48, -0.59], "species'_gain_of_bader_electrons_with_the_hole": 0.14, "correction_for_the_hole's_images_already_included_eV": 2.06}}, {"line": "In 3d5/2", "atom": "In3", "which_is": "surface In bonded to 5 O, and to O of the species", "atoms_like_it_with_itself": 1, "bond_lengths_ang": {"O": [2.14, 2.16, 2.16, 2.17, 2.2], "species O": [2.33]}, "height_over_the_clean_face's_outermost_heavy_atom_ang": -0.9, "binding_energy_eV": {"r²SCAN": 449.27, "HSE06": 449.28, "PBEsol": 449.22}, "shifts": [{"from": "the substrate's own line", "eV": {"r²SCAN": -0.1, "HSE06": -0.11, "PBEsol": -0.07}, "initial-state_part_in_r²SCAN_eV": -0.25, "final-state_part_in_r²SCAN_eV": 0.15}], "in_r²SCAN": {"bader_charge_without_and_with_the_hole_e": [1.92, 2.36], "correction_for_the_hole's_images_already_included_eV": 1.68}}], "agreement_of_the_functionals": {"shifts_whose_sign_they_agree_on": 3, "shifts_whose_sign_they_disagree_on": 0, "other_shifts_within_0.1_eV_of_zero_in_one_or_more": 1, "their_mean_span": "0.11 eV, or 9% of the shifts' mean size"}, "clean_face's_top_atoms'_binding_energies_in_r²SCAN_eV": ["O bonded to 3 In, 0.0 Å deep: 534.11", "In bonded to 6 O, 0.8 Å deep: 448.85", "In bonded to 6 O, 1.1 Å deep: 449.18", "In bonded to 5 O, 0.9 Å deep: 449.55", "O bonded to 4 In, 1.8 Å deep: 534.76", "O bonded to 3 In, 0.4 Å deep: 534.51", "O bonded to 3 In, 0.5 Å deep: 534.94"], "structure": {"about": "In Å, with z along the outward normal. The atoms with lines are numbered, and the rest of the species and the slab's nearest atoms follow.", "cell_ang": [[14.324, 0.0, 0.0], [-7.162, 12.405, 0.0], [0.0, 0.0, 22.0]], "atoms": ["O1 0.00 0.00 0.00", "C2 -0.65 -0.69 1.08", "In3 -1.08 0.21 -2.05", "H -1.72 -0.50 1.07", "H -0.48 -1.76 0.93", "H -0.21 -0.39 2.03", "H -0.22 0.97 0.04", "O -0.85 2.17 -1.09", "O 0.74 0.88 -2.97", "O -2.58 1.30 -3.16", "O -0.54 -1.77 -2.75", "O -2.83 -0.93 -1.48", "In 0.76 3.03 -2.23", "In -4.37 0.37 -2.21", "In -2.57 3.18 -1.90", "In -2.38 -2.91 -1.99", "O -0.76 -4.26 -1.57"]}, "run_times": ["the ground state of a slab in VASP, in PBEsol and then r²SCAN and then HSE06, with its answer to a field (126 atoms): 3,894 s on 16 vCPUs (AMD EPYC).", "a core hole of a slab in VASP, in PBEsol and then r²SCAN and then HSE06, 3 runs (126 atoms): 1,867 to 3,287 s each on 16 vCPUs (AMD EPYC, Intel Xeon)."]}